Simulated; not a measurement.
{"formula": "Cs2MnSnCl6", "space_group": "Fm-3m", "property": "Mössbauer parameters", "of": {"nucleus": "119Sn"}, "method": {"name": "r²SCAN+rVV10", "program": "dft", "known_error": "In our tests its isomer shifts missed 27 measured ones by 0.12 mm/s on average, and its splittings were typically a quarter off, and too large for tin(II)."}, "notes": ["The parameters are for atoms at rest. Velocities are for the γ ray of 23.87 keV. They are calculated without the U, on the structure and in the magnetic order that r²SCAN+U+rVV10 gave. The splitting has the sign of eQVzz, for the excited level's tabulated quadrupole moment Q of −132 mb (Stone, IAEA, INDC(NDS)-0833, 2021).", "The hyperfine field rests on the calculated magnetic order, leaves out its orbital and dipolar parts, and isn't given as a value. At Sb in Pd₂MnSb it was 15% too large (Phys. Rev. C 13, OSTI 7362589).", "The isomer shift is against CaSnO₃ or SnO₂, from the density at the nucleus by a straight line that is fitted to the measured shifts of 27 sites. How well it ranks similar crystals hasn't been tested.", "Spin–orbit coupling is left out, which can move the gradients at and beside Sn. In our tests it moved some heavy elements' by next to nothing, and Bi's in Bi₂Se₃ by over half.", "The gradients are those of the magnetic state, whose order, uneven filling of the orbitals or slight distortion can give a site a gradient or an asymmetry that the structure's symmetry forbids.", "The remaining notes are on the crystal's structure and ground state.", "In our tests on five chlorides and bromides, the gap in r²SCAN with a U was up to 1.5 eV too narrow.", "r²SCAN+U+rVV10 can choose the wrong magnetic order, or give one to a crystal that really has none."], "structure": {"cell": {"a": 10.604}, "sites": [["Cs", "8c", 0.25, 0.25, 0.25], ["Mn", "4a", 0, 0, 0], ["Sn", "4b", 0.5, 0.5, 0.5], ["Cl", "24e", 0.2379, 0, 0]], "relaxed_in": "r²SCAN+U+rVV10 (U = 1.7 eV on Mn)", "starting_structure": "a calculated one from the Open Quantum Materials Database"}, "values": {"sites": {"Sn": {"isomer_shift_mm_per_s": 4.32, "quadrupole_splitting_mm_per_s": 0.02, "Vzz_1e21_V_per_m2": -0.27, "asymmetry": 0, "Vzz_axis": "along ⟨111⟩", "contact_hyperfine_field_T": null}}}, "ground_state": {"method": "r²SCAN+U+rVV10", "program": "dft", "energy_above_hull_meV_per_atom": 15, "magnetic_order": "antiferromagnetic"}, "notes_on_the_results": {"notes": ["At Sn the calculation gives a contact hyperfine field of zero.", "By Löwdin's projections, Sn's valence shell holds 1.92 s and 1.33 p electrons, of which the p orbital along the axis of Vzz holds 0.44 electrons, and the two across it 0.44 each on average. These counts move charge from anions to cations, so they compare only between sites with like neighbours, and to about 0.03 electron. In our tests an imbalance of under 0.2 electron followed the gradient poorly. In a few test crystals an s electron was worth about +3.6 mm/s of shift, and a p electron −0.4.", "The structure's symmetry would allow no gradient at Sn, but the magnetic order, or a distortion too slight to be shown, breaks that symmetry."]}, "run_times": {"this_property": ["r²SCAN+rVV10 single point (20 atoms, 25 k-points, spin-polarised): 25 s on 4 vCPUs (Intel Xeon).", "r²SCAN+rVV10 single point (20 atoms, 64 k-points, spin-polarised): 11 s on 16 vCPUs (Intel Xeon).", "r²SCAN+rVV10 single point with electric field gradients (20 atoms, 64 k-points, spin-polarised): 27 s on 16 vCPUs (Intel Xeon).", "r²SCAN+rVV10 single point (20 atoms, 64 k-points, spin-polarised): 31 s on 16 vCPUs (Intel Xeon).", "Together these used 20 vCPU-minutes."]}}